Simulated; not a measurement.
{"formula": "NbNiGe", "space_group": "Pnma", "property": "surface energy and work function", "of": {"face": "(1 0 0)", "terminations": ["half a plane of Nb, with Nb at 0.21 Å beneath it as cut", "half a plane of Nb, with Ni at 0.90 Å beneath it as cut"]}, "method": {"name": "r²SCAN on a slab", "program": "dft", "known_error": "In our r²SCAN tests, work functions were 0.2 eV too low on average and up to 0.7 (37 faces of 16 crystals), and five elements' mean surface energies within 21% of measurement; compounds' are untested."}, "notes": ["The slab has no spin, so any moment that Ni would take up at the face is left out.", "The surface stress is rough: in our test on one face of a metal, it went from 0.8 to 1.9 N/m with the mesh and the thickness.", "The cut leaves half of one plane on each side, and a face that ends in a whole plane can have very different values.", "The cut breaks 22.3 Nb–Ni (2.84 to 2.96 Å), 16.7 Nb–Ge (2.68 to 2.71 Å), 11.1 Nb–Nb (3.16 to 3.32 Å) and 7.4 Ni–Ge (2.39 Å) bonds per nm², for the two new faces together.", "The slab's two sides differ, so its energy and stress are their means, and any pair of numbers is in the order of the terminations.", "The slab is bare and stoichiometric. A learned potential (PET-OMat) chose its cut and starting positions, from which r²SCAN relaxed it, with its middle held. A reconstruction may have been missed, and no other thickness was tried."], "structure": {"cell": {"a": 6.295, "b": 3.756, "c": 7.173}, "sites": [["Nb", "4c", 0.0168, 0.25, 0.1768], ["Ni", "4c", 0.1592, 0.25, 0.5704], ["Ge", "4c", 0.2826, 0.25, 0.8847]], "relaxed_in": "r²SCAN", "starting_structure": "a calculated one from the Materials Project", "slab": {"atoms": 48, "thickness_A": 12.6, "surface_cell": {"a": 3.76, "b": 14.35, "gamma": 90.0}}}, "values": {"mean_surface_energy_J_per_m2": 2.5, "work_function_eV": [3.8, 3.99], "mean_tensile_surface_stress_averaged_over_directions_N_per_m": 0.0, "outer_atoms_move_out_from_slab_middle_A": [{"Nb": -0.18}, {"Nb": -0.46}]}, "ground_state": {"method": "r²SCAN", "program": "dft", "energy_above_hull_meV_per_atom": 0, "magnetic_order": "none"}, "notes_on_the_results": {"notes": ["Another cut of this face gives 2.44 J/m², as the mean of its two sides.", "Another cut of this face gives 2.59 J/m²."]}, "run_times": {"this_property": ["The learned potential PET-OMat, first guess at the structure, which DFT may not use (12 atoms): 9 s on 4 vCPUs (Intel Xeon).", "The learned potential PET-OMat, screening and relaxations of candidate slabs, 3 runs (at most 112 atoms): from 47 s (1 face) to 2.8 min (14 faces) on 16 vCPUs (AMD EPYC), summing to 4.7 min.", "r²SCAN relaxation in a fixed cell, 6 runs (cell with vacuum): from 22 s (24 atoms, 60 k-points, 6 steps) to 1.9 min (60 atoms, 24 k-points, 5 steps) on 16 vCPUs (AMD EPYC), summing to 5.9 min.", "r²SCAN single point, 10 runs: from 21 s (12 atoms, 1,350 k-points) to 1.9 min (48 atoms, 60 k-points, cell with vacuum) on 16 vCPUs (AMD EPYC), summing to 7.9 min.", "Together these used 4.9 vCPU-hours.", "These runs were for 6 cuts of its faces together."]}}